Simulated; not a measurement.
{"formula": "ZrCu", "space_group": "Cm", "property": "orbital make-up of the electronic states", "method": {"name": "r²SCAN, with Löwdin's projections of the states", "program": "our DFT code", "known_error": "In our tests on 61 crystals, our DFT code and VASP agreed within 0.05 eV on a centre and 1 point on a share nine times in ten, but another choice of orbitals often changes a share by 10 to 60% of itself, and typically moves a centre by 0.1 eV, or by 0.3 for an early metal's d and 0.7 for a metal's p."}, "notes": ["Our DFT code projects the states on free atoms' orbitals, made orthogonal by Löwdin's method, and our own script averages over energy, so counts and shares are approximate.", "A shell's centre is the mean energy of the middle 80% of its filled states, over all its element's atoms, and its marks are the means around their 10% and 90% points. Its count includes its share of the bonds, so a formally empty shell has one too.", "Energies are from the Fermi level, and states are counted down to −12 eV, or −17 for Zr 4d. A shell may have gaps between its marks, so its centre is a mean and needn't be a level. Weight in a distant band can pull a mark far out, and the centre too.", "Densities of states are of both spins, and are converged to about 5%, except beside narrow peaks and in dips. Those at the Fermi level are averaged over about 0.1 eV, so beside a steep edge they take in its tail.", "The rest of the states lies in shells that aren't named, such as most elements' outer s, or in no orbital, as between the atoms. Most metals' empty p shells aren't projected on, so their neighbours' counts and shares take in part of that weight."], "caution": "The crystal's structure or ground state is in some doubt; see the notes after the results.", "structure": {"cell": {"a": 6.576, "b": 8.227, "c": 5.266, "beta": 102.91}, "sites": [["Zr", "2a", 0, 0, 0], ["Zr", "2a", 0.4975, 0, 0.0308], ["Zr", "4b", 0.1342, 0.2785, 0.6104], ["Cu", "2a", 0.3053, 0, 0.4727], ["Cu", "2a", 0.8922, 0, 0.4579], ["Cu", "4b", 0.2866, 0.2505, 0.1701]], "relaxed_in": "r²SCAN", "starting_structure": "a calculated one from the Materials Project"}, "values": {"filled_shells": {"Zr 4d": {"electrons_per_atom": 3.2, "centre_eV": -1.84, "lower_mark_eV": -4.5, "upper_mark_eV": -0.3}, "Cu 3d": {"electrons_per_atom": 9.6, "centre_eV": -3.61, "lower_mark_eV": -4.3, "upper_mark_eV": -2.8}}, "states_at_the_fermi_level_per_eV_per_atom": 0.88, "mean_states_per_eV_per_atom_in_ranges_from_the_fermi_level": {"−1.5 to 0 eV": 0.83, "−0.3 to 0 eV": 0.82, "0 to 0.3 eV": 0.95, "0 to 1.5 eV": 0.84}, "shares_at_the_fermi_level_percent": {"Zr 4d": 75, "Cu 3d": 9, "the rest": 16}, "states_at_the_fermi_level_per_eV_per_atom_of_its_element": {"Zr 4d": 1.31, "Cu 3d": 0.16}}, "ground_state": {"method": "r²SCAN", "program": "our DFT code", "energy_above_hull_meV_per_atom": 21, "magnetic_order": "ferromagnetic", "kind_of_order_is_decided_in_this_method": false}, "notes_on_the_results": {"notes": ["Within 1.5 eV of the Fermi level the density of states, per eV and atom and averaged over about 0.1 eV, is highest (1.05) at −0.35 eV. Within 1.5 eV of the Fermi level it is lowest (0.54) at the upper end of that range.", "The remaining notes are on the crystal's structure and ground state.", "The magnetic order is undecided, since the lowest states are too close to rank with confidence. DFT often gives a metal weak moments that the real one lacks, so this one's may not be real."]}, "run_times": {"this_property": ["Our DFT code, r²SCAN single point with density of states (8 atoms, 7×7×7 k-mesh, 13×13×13 k-mesh for the density of states, spin-polarised): 2.6 min on 16 vCPUs (AMD EPYC)."]}}